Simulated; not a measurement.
{"formula": "PrRu4Sb12", "space_group": "Im-3", "property": "Mössbauer parameters", "of": {"nucleus": "99Ru"}, "method": {"name": "r²SCAN", "program": "our DFT code", "known_error": "In our tests its isomer shifts missed 11 measured ones by 0.06 mm/s on average, of a range of 1.9."}, "notes": ["The parameters are for atoms at rest. Velocities are for the γ ray of 89.4 keV. The coupling is eQVzz, for the excited level's tabulated quadrupole moment Q of +231 mb (Stone, IAEA, INDC(NDS)-0833, 2021).", "The isomer shift is against Ru metal, from the density at the nucleus by a straight line that is fitted to the measured shifts of 11 sites. Four of those are complex ions, which we calculated in salts of our own choice. We haven't compared this nucleus's calculated couplings with measured ones. Any hyperfine field from the 4f moments of Pr is left out.", "Spin–orbit coupling is left out, which can move the gradients at and beside Sb. In our tests it moved some heavy elements' by next to nothing, and Bi's in Bi₂Se₃ by over half.", "The remaining notes are on the crystal's structure and ground state.", "Pr is calculated as trivalent, with its 4f electrons held in the core, so their moment and levels are left out. Its PAW file is pslibrary's, regenerated with an added f projector that was set by agreement with VASP.", "The ground state's values with spin–orbit coupling are our DFT code's without it, plus the changes that VASP finds in r²SCAN, since our DFT code can't add it with our PAW files that hold 4f electrons in the core."], "values": {"sites": {"Ru": {"isomer_shift_mm_per_s": -0.5, "quadrupole_coupling_mm_per_s": 0.44, "Vzz_1e21_V_per_m2": 5.73, "asymmetry": 0, "Vzz_axis": "along ⟨111⟩"}}}, "structure": {"cell": {"a": 9.334}, "sites": [["Pr", "2a", 0, 0, 0], ["Ru", "8c", 0.25, 0.25, 0.25], ["Sb", "24g", 0, 0.1579, 0.341]], "relaxed_in": "r²SCAN", "starting_structure": "a calculated one from the Open Quantum Materials Database"}, "ground_state": {"method": "r²SCAN", "program": "our DFT code", "energy_above_hull_meV_per_atom": 0, "magnetic_order_without_4f_moments": "none"}, "notes_on_the_results": {"notes": ["By Löwdin's projections, Ru's d orbitals hold 7.64 electrons, and dxy + dx²−y² − (dxz + dyz)/2 − dz² is +0.02, with z along the axis of Vzz. These counts move charge from anions to cations, so they compare only between sites with like neighbours, and to about 0.03 electron. A positive imbalance makes Vzz more positive, but uneven p orbitals, which aren't counted, often outweigh it."]}, "run_times": {"this_property": ["Our DFT code, r²SCAN single point with electric field gradients (17 atoms, 8×8×8 k-mesh): 18 s on 16 vCPUs (AMD EPYC).", "Our DFT code, r²SCAN single point with electric field gradients (17 atoms, 6×6×6 k-mesh): 25 s on 4 vCPUs (AMD EPYC).", "Our DFT code, r²SCAN single point (17 atoms, 6×6×6 k-mesh): 43 s on 4 vCPUs (AMD EPYC).", "Together these used 9.3 vCPU-minutes."]}}